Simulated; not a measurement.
{"formula": "Rb2Hg2Te2S", "space_group": "C2/m", "property": "spin–orbit splittings at the band edges", "method": {"name": "r²SCAN with spin–orbit coupling", "program": "our DFT code", "known_error": "In our tests on 11 semiconductors with no atom heavier than tellurium, r²SCAN's split-off energies were typically 5% under the measured ones (in Carrier and Wei, arXiv:cond-mat/0403409), while its gaps are usually too narrow, and its spin splittings have had only one test against measurement (Sakano et al., arXiv:1205.3005)."}, "notes": ["The bands, and so the gap, were made self-consistent with spin–orbit coupling, with no atom moved.", "The crystal has an inversion, which with time reversal keeps every level twofold, so no band's spins are split.", "Coordinates of k are in the reciprocal axes of the conventional cell.", "The remaining notes are on the crystal's structure and ground state.", "Without spin–orbit coupling, a narrow gap in r²SCAN+rVV10 of a compound of Sb, Te, Hg or Tl can be too wide as well as too narrow."], "structure": {"cell": {"a": 14.62, "b": 4.614, "c": 8.558, "beta": 122.78}, "sites": [["Rb", "4i", 0.4491, 0, 0.6984], ["Hg", "4i", 0.1963, 0, 0.1013], ["Te", "4i", 0.1787, 0, 0.7218], ["S", "2a", 0, 0, 0]], "relaxed_in": "r²SCAN+rVV10", "starting_structure": "a calculated one from the Alexandria database"}, "values": {"r²SCAN_gap_without_the_coupling_eV": 0.8, "r²SCAN_gap_with_the_coupling_eV": 0.7, "valence_top_at": "Γ", "conduction_bottom_at": "near k = (1.08, 0, −0.1)", "valence_split_off_energy_eV": 0.45, "valence_spin_splitting_meV": 0, "valence_spin_splitting_coefficient_α_eV_Å": 0, "conduction_spin_splitting_meV": 0, "conduction_spin_splitting_coefficient_α_eV_Å": 0}, "ground_state": {"method": "r²SCAN+rVV10", "program": "our DFT code", "energy_above_hull_meV_per_atom": 26, "magnetic_order": "none"}, "repeats": [{"of": "a study of the band edges with spin–orbit coupling", "report": ["VASP calculated the crystal again in r²SCAN with spin–orbit coupling, self-consistently and with no atom moved. VASP's levels were taken at the k-points of our DFT code's edges. The bands without the coupling are our DFT code's.", "Band gap with the coupling: 0.69 eV, indirect, from Γ to a point near k = (1.08, 0, −0.1). Here k is in the reciprocal axes of the conventional cell.", "Without the coupling, the valence edge at Γ has three levels within 221 meV. With it, the second pair of levels there lies 101 meV lower than the first, and the third 514 meV lower. That fits one threefold level which the crystal field has split, with a split-off energy of 436 meV, though the levels' orbitals weren't examined.", "Without the coupling, the conduction edge isn't a threefold level that lies clear of the other bands, so it gets no split-off energy.", "The crystal has an inversion, which with time reversal keeps every level twofold, so no band's spins are split."]}], "notes_on_the_results": {"notes": ["Without the coupling, the valence edge at Γ has three levels within 221 meV. With it, the second pair of levels there lies 106 meV lower than the first, and the third 527 meV lower. That fits one threefold level which the crystal field has split, with a split-off energy of 447 meV, though the levels' orbitals weren't examined.", "Without the coupling, the conduction edge isn't a threefold level that lies clear of the other bands, so it gets no split-off energy."]}, "run_times": {"this_property": ["Our DFT code, r²SCAN single point, 2 runs (7 atoms): 11 s (45 k-points) and 33 s (189 k-points) on 4 vCPUs (Intel Xeon).", "Our DFT code, r²SCAN single point with band energies (7 atoms, 108 k-points, bands at 169 k-points): 7 s on 16 vCPUs (Intel Xeon).", "Our DFT code, r²SCAN single point with band energies, 2 runs (7 atoms, 108 k-points): 16 s (bands at 21 k-points) and 20 s (bands at 10 k-points) on 4 vCPUs (Intel Xeon).", "Our DFT code, r²SCAN+SOC single point with band energies (7 atoms, 72 k-points, with a search for the band edges over many further k-points): 23 s on 16 vCPUs (Intel Xeon).", "Together these used 13 vCPU-minutes."]}}